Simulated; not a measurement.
{"formula": "Ca3PI3", "space_group": "I4_132", "property": "lattice thermal conductivity", "of": {"temperature_K": 300}, "method": {"name": "the phonons' Boltzmann equation with three-phonon, four-phonon and isotope scattering, and wave-like tunnelling between branches, on forces from r²SCAN+rVV10", "program": "The DFT code, phono3py 4.13 and FourPhonon 1.3, with our own scripts for the force constants and the isotopes' scattering", "known_error": "In our test of r²SCAN near 300 K on 44 crystals that are bonded in three dimensions, it lay typically 13% above single crystals' measured values and 50% above polycrystals', and one in ten was off by a factor of 2. Our tests used an earlier version of our scripts."}, "notes": ["The conductivity is a mean over directions, for the perfect lattice as it is at 0 K, whether or not that survives to this temperature.", "The force constants were fitted to the forces in 46 randomly displaced supercells, with Born charges found by perturbation theory with r²SCAN.", "The strongest bonds set the cubic forces' share, which says little of a loosely held atom.", "The carriers' medians are weighted by the heat that each mode carries, and that of the free path needn't be the product of the other two. These medians follow whichever modes still carry the heat, so more scattering can raise them.", "Branches are counted from the lowest at each wavevector.", "The phonons' mesh has 125 wavevectors, and a listed mode's share of the heat is that of all its equivalent wavevectors together. The modes nearest Γ also stand for the longer waves that the mesh misses, so their shares, and those of the lowest frequencies, depend on the mesh.", "Tunnelling between branches is in the conductivity, and is left out of the shares of the heat and of the medians.", "Wavevectors q are in the reciprocal axes of the conventional cell.", "The values leave out spin–orbit coupling.", "The remaining notes are on the crystal's structure and ground state.", "The gap in r²SCAN+rVV10 is typically 20 to 30% too narrow, by our tests."], "caution": "Some of these results are doubtful; see the notes after them.", "values": {"conductivity_W_per_m_K": 1.4, "isotopically_pure_conductivity_W_per_m_K": 1.4, "conductivity_in_100_nm_grains_W_per_m_K": 0.92, "frequency_below_which_heat_is_carried_in_100_nm_grains_cm-1": {"50%": 29, "90%": 86}, "percent_of_heat_by_the_lowest_three_branches_in_100_nm_grains": 68, "lattice_thermal_diffusivity_mm2_per_s": 1.2, "isochoric_heat_capacity_MJ_per_m3_K": 1.2, "heat_carriers": {"median_free_path_nm": 39, "median_speed_km_per_s": 1.8, "median_lifetime_ps": 27, "percent_of_heat_capacity_that_carries_half_the_heat": 0.48}, "frequency_below_which_heat_is_carried_cm-1": {"50%": 26, "90%": 57}, "percent_of_heat_by_frequency_cm-1": {"0 to 20": 26, "20 to 40": 51, "40 to 60": 14, "60 to 80": 2, "80 to 100": 1, "100 to 120": 0, "120 to 140": 1, "over 140": 5}, "percent_of_heat_by_branch": {"1": 38, "2": 18, "3": 24, "4": 1, "5": 3, "6": 1, "7 to 84": 16}, "modes_that_carry_the_most_heat": [{"branch": 1, "at": "q = (1/5, 1/5, 0)", "equivalent_wavevectors": 12, "frequency_cm-1": 16, "speed_km_per_s": 2.0, "lifetime_ps": 85, "percent_of_heat": 21.0}, {"branch": 3, "at": "q = (1/5, 1/5, 0)", "equivalent_wavevectors": 12, "frequency_cm-1": 28, "speed_km_per_s": 3.3, "lifetime_ps": 31, "percent_of_heat": 20.5}, {"branch": 1, "at": "q = (2/5, 1/5, 1/5)", "equivalent_wavevectors": 24, "frequency_cm-1": 28, "speed_km_per_s": 1.8, "lifetime_ps": 21, "percent_of_heat": 6.0}, {"branch": 2, "at": "q = (1/5, 1/5, 0)", "equivalent_wavevectors": 12, "frequency_cm-1": 19, "speed_km_per_s": 2.2, "lifetime_ps": 17, "percent_of_heat": 5.1}, {"branch": 2, "at": "q = (2/5, 1/5, 1/5)", "equivalent_wavevectors": 24, "frequency_cm-1": 29, "speed_km_per_s": 1.7, "lifetime_ps": 16, "percent_of_heat": 4.2}, {"branch": 2, "at": "q = (2/5, 0, 0)", "equivalent_wavevectors": 6, "frequency_cm-1": 22, "speed_km_per_s": 1.8, "lifetime_ps": 49, "percent_of_heat": 4.2}, {"branch": 1, "at": "q = (2/5, 0, 0)", "equivalent_wavevectors": 6, "frequency_cm-1": 22, "speed_km_per_s": 1.8, "lifetime_ps": 47, "percent_of_heat": 4.0}, {"branch": 1, "at": "q = (3/5, 1/5, 0)", "equivalent_wavevectors": 24, "frequency_cm-1": 33, "speed_km_per_s": 1.4, "lifetime_ps": 26, "percent_of_heat": 3.8}], "heat_capacity_weighted_anharmonic_linewidth_percent_of_frequency": 2.0, "cubic_forces_at_classical_thermal_displacements_percent_of_harmonic": 21, "four_phonon_percent_of_heat_carrying_phonons_scattering": 6, "tunnelling_percent_of_conductivity": 12}, "structure": {"cell": {"a": 12.262}, "sites": [["Ca", "24g", 0.125, 0.1083, 0.3583], ["P", "8a", 0.125, 0.125, 0.125], ["I", "24h", 0.125, 0.3803, 0.8697]], "relaxed_in": "r²SCAN+rVV10", "starting_structure": "a measured one from the Crystallography Open Database"}, "ground_state": {"method": "r²SCAN+rVV10", "program": "dft", "energy_above_hull_meV_per_atom": 0, "magnetic_order": "none"}, "notes_on_the_results": {"notes": ["The isotopes' scattering is by Tamura's formula, with each atom's density of modes from our own sum over 11,904 wavevectors, in place of phono3py's widths. The Boltzmann equation's time includes two further solutions that were made as checks.", "The conductivity may not be converged, since the mesh of phonons has only 125 wavevectors.", "The conductivity would be 6% higher without four-phonon scattering, and unchanged in the relaxation-time approximation.", "Our own correction for the longest sound waves, which phono3py's mesh samples poorly, gives 20% of the conductivity.", "The grains' walls are taken to scatter every phonon. The conductivity in grains includes 0.17 W/(m K) of tunnelling, which was calculated again with the walls' scattering added to the modes' widths.", "Tunnelling isn't calculated again for the mean values without four-phonon scattering and with one isotope of each element, but is held at 0.17 W/(m K).", "By the fitted force constants, the lowest optical mode at Γ is 51 cm⁻¹, with 90% of its kinetic energy on I; and the lowest mode of the waves that double the cell, at N, is 34 cm⁻¹, moving the atoms mostly across the wavevector, with 73% of its kinetic energy on I and 21% on Ca. Under 40 cm⁻¹ the fit can be off by tens of cm⁻¹, and can hide a weak instability. A mode can be low because its atoms are heavy, so these shares needn't show which atom is held most loosely.", "A separate calculation of its harmonic spectrum, by frozen waves, found no imaginary mode at its own wavevectors."]}, "run_times": {"this_property": ["Drawing of randomly displaced supercells: 2 s on 4 vCPUs (AMD EPYC).", "r²SCAN+rVV10 single point, 50 runs: from 7 s (84 atoms, 1 k-point) to 2.7 min (140 atoms, 4 k-points) on 16 vCPUs, summing to 35 min.", "r²SCAN DFPT permittivity and Born charges with their ground state (28 atoms, 3×3×3 k-mesh, further k-points of its own for the field's response): 56 s on 16 vCPUs (Intel Xeon).", "phono3py and FourPhonon, phonon Boltzmann transport with three-phonon scattering and randomly sampled four-phonon processes, after a fit of force constants to given forces (28 atoms, 125 three-phonon q-points): 3.4 min on 16 vCPUs (AMD EPYC).", "Together these used 10 vCPU-hours."]}}